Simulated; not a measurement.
{"series": "Loss of I from YIₙ as a radical, in the gas", "what_changes": "the number of ligands, n", "about": "These values are gathered from the members' own records, and the series may have further members that aren't given here. A pair of members is compared in the methods that have both. The methods disagree on it if two put it in opposite orders, each by more than any stated margin, and it's otherwise too close to tell if one is within that margin. Signs are counted likewise. A percentage is null where the mean size is within the margin. Agreement between methods doesn't show that they're right.", "quantities": [{"quantity": "the reaction's enthalpy at 298 K, in kJ/mol", "methods_and_checks": ["Single points, in Gaussian bases, on PBE0-D3(BJ) structures, with shared vibrational and spin–orbit terms. CCSD(T) is in a triple-zeta basis, with MP2's correction to quadruple zeta. A member may never have been made. The check that follows covers only the members that are marked as within it. On 30 measured transition metals' bond enthalpies (nearly all to F, Cl or methyl, and none of them to Zr or Hf), ωB97M-V is off by a mean of 18 kJ/mol (4.8%), and passes the marks that were set beforehand."], "members": [{"member": "YI3", "ωB97M-V": 364.4, "PBE0-D3(BJ)": 369.1, "r²SCAN-D4": 372.5, "ωB97M(2)": 369.0, "CCSD(T)": 374.5}, {"member": "YI2", "ωB97M-V": 329.1, "PBE0-D3(BJ)": 358.0, "r²SCAN-D4": 357.8, "ωB97M(2)": 347.9, "CCSD(T)": 333.2}, {"member": "YI", "note": "The DFT code warned of Y in CCSD(T) (reference not lowest), so that method's value is less sure.", "ωB97M-V": 342.3, "PBE0-D3(BJ)": 352.0, "r²SCAN-D4": 355.4, "ωB97M(2)": 359.2, "CCSD(T)": 361.0}], "agreement": {"margin": 4.0, "all methods": {"on_each_member's_sign": {"agree": 3, "disagree": 0}, "on_each_pair's_order": {"agree": 2, "disagree": 1}}, "PBE0-D3(BJ) against ωB97M-V": {"on_each_member's_sign": {"agree": 3, "disagree": 0}, "on_each_pair's_order": {"agree": 2, "disagree": 1}, "mean_difference": 14.4, "mean_absolute_difference_as_percent_of_the_mean_size": 4.2, "mean_absolute_difference_in_changes_between_members_as_percent_of_their_mean_size": 68.6}, "r²SCAN-D4 against ωB97M-V": {"on_each_member's_sign": {"agree": 3, "disagree": 0}, "on_each_pair's_order": {"agree": 2, "disagree": 0, "too_close_to_tell": 1}, "mean_difference": 16.6, "mean_absolute_difference_as_percent_of_the_mean_size": 4.8, "mean_absolute_difference_in_changes_between_members_as_percent_of_their_mean_size": 58.4}, "ωB97M(2) against ωB97M-V": {"on_each_member's_sign": {"agree": 3, "disagree": 0}, "on_each_pair's_order": {"agree": 3, "disagree": 0}, "mean_difference": 13.4, "mean_absolute_difference_as_percent_of_the_mean_size": 3.9, "mean_absolute_difference_in_changes_between_members_as_percent_of_their_mean_size": 40.2}, "CCSD(T) against ωB97M-V": {"on_each_member's_sign": {"agree": 3, "disagree": 0}, "on_each_pair's_order": {"agree": 3, "disagree": 0}, "mean_difference": 11.0, "mean_absolute_difference_as_percent_of_the_mean_size": 3.2, "mean_absolute_difference_in_changes_between_members_as_percent_of_their_mean_size": 41.4}}}, {"quantity": "the length of the bond that breaks, in Å", "methods_and_checks": ["Relaxed in PBE0-D3(BJ), in the DFT code. On 33 measured gas-phase bond lengths, PBE0-D3(BJ) is off by a mean of 0.009 Å (0.5%), and passes the marks that were set beforehand."], "members": [{"member": "YI3", "PBE0-D3(BJ)": 2.796}, {"member": "YI2", "PBE0-D3(BJ)": 2.793}, {"member": "YI", "PBE0-D3(BJ)": 2.771}]}]}